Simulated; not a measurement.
{"formula": "SbPoCl", "space_group": "P3m1", "property": "effective masses", "method": {"name": "r²SCAN+rVV10 without spin–orbit coupling or phonons, as the bare bands' conductivity masses, averaged over each edge's carriers at 300 K", "program": "The DFT code and BoltzTraP2 26.3.1", "known_error": "In our tests on two lead chalcogenides, of whose gaps spin–orbit coupling takes much, masses without it were about four times the measured ones or more."}, "notes": ["A carrier's mass is the harmonic mean over directions.", "The distance to the next band is the least at one k-point, among the states within 0.1 eV of the edge.", "The remaining notes are on the crystal's structure and ground state.", "Nearly all the compounds of Po from which the hull is built are copies of like elements' compounds, so a missing competing phase is likelier than usual.", "The ground state's two gaps alone don't show whether spin–orbit coupling has inverted the bands.", "Without spin–orbit coupling, the gap in r²SCAN+rVV10 of a compound of Pb, Bi or Po can be far wider than the real one, as it is in PbTe and Bi₂Te₃.", "With spin–orbit coupling a gap in r²SCAN+rVV10 is usually too narrow, unless the bands are inverted, so it needn't be nearer the real one than the gap without."], "caution": "Some of these results are doubtful; see the notes after them.", "values": {"electron_mass_mₑ": 0.13, "electron_masses_by_direction_mₑ": {"in the ab plane": 0.1, "along c": 0.24}, "electron_density_of_states_mass_mₑ": 0.13, "effective_density_of_conduction_states_at_300_K_per_cm3": 1.1e+18, "conduction_bottom_at": "A", "distance_to_the_next_conduction_band_eV": 0.98, "hole_mass_mₑ": 0.31, "hole_masses_by_direction_mₑ": {"in the ab plane": 0.36, "along c": 0.24}, "hole_density_of_states_mass_mₑ": 0.28, "effective_density_of_valence_states_at_300_K_per_cm3": 3.8e+18, "valence_top_at": "A", "distance_to_the_next_valence_band_eV": 0.85}, "structure": {"cell": {"a": 4.222, "c": 6.151}, "sites": [["Sb", "1a", 0, 0, 0], ["Po", "1b", "1/3", "2/3", 0.2891], ["Cl", "1c", "2/3", "1/3", 0.7163]], "relaxed_in": "r²SCAN+rVV10", "starting_structure": "a guess, made by putting other elements into another crystal's structure, with its cell estimated from like compounds, by learned potentials and a fit to DFT's volumes"}, "ground_state": {"method": "r²SCAN+rVV10", "program": "dft", "energy_above_hull_meV_per_atom": 0, "magnetic_order": "none"}, "notes_on_the_results": {"notes": ["Spin–orbit coupling, which is left out, takes much of HSE06's gap, so the real masses may be far from these, and even several times lighter.", "Spin–orbit coupling may invert these bands, which would make these masses false."]}, "run_times": {"this_property": ["r²SCAN+rVV10 single point with band energies, 6 runs (3 atoms, 288 k-points): from 12 s (bands at 48 k-points) to 49 s (bands at 320 k-points) on 4 vCPUs (Intel Xeon), summing to 2.6 min.", "BoltzTraP2, band interpolation and Boltzmann transport (3 atoms, 2 bands, 353 irreducible k-points): 48 s on 4 vCPUs (AMD EPYC).", "Together these used 14 vCPU-minutes."]}}